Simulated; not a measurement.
{"formula": "ZrO2", "space_group": "P2_1/c", "property": "point defect", "of": {"defect": "As on Zr's site"}, "method": {"name": "DD-RSH-CAM supercell at one k-point, with the atoms relaxed from where r²SCAN left them after a search in PBEsol, and corrected for its size, with r²SCAN's changes of energy in a larger supercell of 144 atoms", "program": "VASP 6.6.1, with our DFT code for the band gap and the permittivities, and pydefect 0.10.1 for the correction", "known_error": "Seventeen donors' levels were 0.19 eV from measured ones on average, but the six deeper than 0.1 eV were 0.4 off and the worst 1.7; those tests had no larger supercell and no relaxation in the hybrid. This method failed a later check on impurities of many sorts, though it would have passed without the cases in Ge. It missed 6 of 24 measured levels, and we allowed at most a fifth. With each missed one put at a band edge, it was off by 19% of the gap on average, and a guess of mid-gap by 28%. That leaves out 82 more, which it hadn't settled or hadn't been run for. Of the 17 in hosts other than Ge it missed 3, and was off by 14%, against that guess's 25%."}, "notes": ["Charges from +1 to −1 were calculated, in a supercell of 72 atoms whose images lie 9.6 Å apart. There, at one mean-value k-point, away from Γ, VASP relaxed 22 defect structures with PBEsol, and then, with r²SCAN, the best at each charge that the defect held. A relaxation stops, often at its first step in the second functional, once it is predicted to gain under 4 meV more in the first or 8 meV in the second, and that gain is counted. One that runs out of steps may have up to 50 meV left. The size correction (after Kumagai and Oba) uses a static permittivity of 17 to 23 by axis.", "VASP then relaxed the perfect cell and four of the defect's structures in DD-RSH-CAM, on the same lattice. The perfect cell's atoms moved by up to 0.05 Å, which gained 0.12 eV, and the defect's structures were given the same moves beforehand. The valence-band top is the perfect cell's highest level, moved by r²SCAN's step from its k-point to the true top. The gap of 6.27 eV is DD-RSH-CAM's by our DFT code on r²SCAN's structure, plus the 0.11 eV by which relaxing widened it at the cell's k-point. DD-RSH-CAM's share of exact exchange falls from 100% at short range to 21% at long range, which is the inverse of the crystal's electronic permittivity, and is half way between at 0.3 Å. Where a band edge is made of d levels whose shell isn't full, DD-RSH-CAM's gap can be far too wide: by 1 to 3 eV in the monoxides from MnO to NiO (Liu et al., 2020, J. Phys.: Condens. Matter 32, 015502). In our tests it is 0.7 eV too wide in TiO₂, whose shell is empty, and in LiCoO₂, whose cobalt has no moment, it is 6.5 eV where HSE06 gives 4.2.", "Only the nearest neighbours are listed, so longer bonds may be left out.", "The remaining notes are on the crystal's structure and ground state.", "The gap in r²SCAN is typically 20 to 30% too narrow, by our tests."], "values": {"host_band_gap_eV": 6.27, "stable_charges": [1, -1], "transition_levels": [{"charges": "+1/-1", "above_valence_band_eV": 3.02, "below_conduction_band_eV": 3.25}]}, "structure": {"cell": {"a": 5.154, "b": 5.225, "c": 5.332, "beta": 99.41}, "sites": [["Zr", "4e", 0.2239, 0.0422, 0.2903], ["O", "4e", 0.0503, 0.7427, 0.5222], ["O", "4e", 0.4313, 0.1674, 0.6551]], "relaxed_in": "r²SCAN", "starting_structure": "a measured one from the Crystallography Open Database"}, "ground_state": {"method": "r²SCAN", "program": "our DFT code", "energy_above_hull_meV_per_atom": 0, "magnetic_order": "none"}, "notes_on_the_results": {"notes": ["With r²SCAN, VASP also relaxed the states that are stable or nearly so in a larger supercell, of 144 atoms whose images lie 12.5 Å apart, and corrected them likewise. That changed their energies by +0.03 eV at +1, +0.01 eV at 0 and +0.02 eV at −1. DD-RSH-CAM wasn't run in that cell, and its energies at those charges are given the same changes.", "As the Fermi level rises through the gap, the defect's charge goes from +1 to −1. (+1/−1) lies 3.02 eV above the valence-band top and 3.25 eV below the conduction-band bottom. It takes more than one electron at once (negative U), and there the charge 0 lies 0.58 eV higher.", "Counting from the valence-band top, the study from r²SCAN's energies, in HSE06's gap of 5.2 eV, has (+1/−1) at 2.31 eV. That puts (+1/−1) 2.89 eV below HSE06's conduction-band bottom.", "At a charge of +1, it has 5 O at 1.74 to 1.84 Å, where Zr had 7 O at 2.05 to 2.28 Å (of which 2 O are now 2.56 to 2.88 Å away). At a charge of −1, it has 3 O at 1.79 to 1.82 Å, where Zr had 7 O at 2.05 to 2.28 Å (of which 4 O are now 2.62 to 2.77 Å away), and lies 0.4 Å off the site.", "The defect's own relaxation in DD-RSH-CAM gained 0.20 eV at +1, 0.15 eV at 0 and 0.10 eV at −1.", "The functionals r²SCAN, HSE06 and DD-RSH-CAM agree that this defect can turn positive (a donor level) or negative (an acceptor level), and that it is stable at a charge of +1 and −1. A level counts here however deep it is, and needn't dope the crystal. The one level that can be compared is (+1/−1): r²SCAN, HSE06 and DD-RSH-CAM put it 44%, 44% and 48% of the way up their gaps, and differ by 4% of the gap. These results aren't independent: each hybrid starts from r²SCAN's structures and spins and tries no other charge, and r²SCAN takes HSE06's band edges.", "Across a series of dopants on Zr's site in this crystal, r²SCAN, HSE06 and DD-RSH-CAM mostly agree on the trend of the levels that all three give as values. Among 13 dopants, 30 pairs of those levels have the same charges and lie at least 5% of the gap apart in some functional, and all three put 29 of these pairs in the same order. That leaves out any level that one of them doesn't settle, on which they may agree less. On whether a dopant can turn positive, negative, both or neither anywhere in the gap, they agree for 10 of the 10 whose stable charges all three give."]}, "run_times": {"this_property": ["Our DFT code, r²SCAN DFPT permittivity and Born charges with their ground state (12 atoms, 72 k-points, further k-points of its own for the field's response): 9 s on 16 vCPUs (Intel Xeon).", "Our DFT code, RPA@r²SCAN dielectric matrix at one q-point with its ground state (12 atoms, 4 k-points, 1,272 empty bands, 150 eV screening cutoff): 15 s on 16 vCPUs (AMD EPYC).", "Our DFT code, DD-RSH-CAM single point (12 atoms, 40 k-points): 30 s on 16 vCPUs (Intel Xeon).", "Our DFT code, DD-RSH-CAM's screened stand-in single point with band energies (12 atoms, 40 k-points, bands at 5 k-points): 45 s on 16 vCPUs (AMD EPYC).", "Our DFT code, r²SCAN single point (12 atoms, 72 k-points): 8 s on 4 vCPUs (AMD EPYC).", "Our DFT code, HSE06 single point with band energies (12 atoms, 40 k-points, bands at 5 k-points): 29 s on 16 vCPUs (AMD EPYC).", "Our DFT code, r²SCAN single point with band energies (12 atoms, 126 k-points, bands at 4 k-points): 7 s on 4 vCPUs (AMD EPYC).", "Our DFT code, r²SCAN DFPT Γ-point phonons, permittivity and Born charges with their ground state (12 atoms, 72 k-points, further k-points of its own for the field's response): 28 s on 16 vCPUs (Intel Xeon).", "pydefect, finite-size charge corrections, 32 runs: 1 to 6 s each on 4 vCPUs (AMD EPYC), summing to 94 s.", "Its runs, timed or not, include those on the perfect crystal, and the semilocal search for the defect's structures."]}}